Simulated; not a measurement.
{"formula": "BaRhV2O8", "space_group": "P-3", "property": "Bader charges", "method": {"name": "r²SCAN, with Bader's analysis of the density", "program": "our DFT code", "known_error": "In our tests on over 100 crystals, our DFT code's and VASP's mean charges of an element differed by 0.01 e in the median, and by about 0.3 e at most, in perchlorates, where our DFT code's match a calculation with all the electrons."}, "notes": ["A Bader charge is not an oxidation state: in a salt it's usually smaller, and in an alloy it also counts how the atoms share the space.", "Our own script averages the atoms' charges, and gives any maximum of the density on a bond between two like atoms of a non-metal or metalloid to those atoms.", "The remaining notes are on the crystal's structure and ground state.", "r²SCAN can choose the wrong magnetic order, or give one to a crystal that really has none."], "caution": "The crystal's structure or ground state is in some doubt; see the notes after the results.", "structure": {"cell": {"a": 5.223, "c": 7.322}, "sites": [["Ba", "1a", 0, 0, 0], ["Rh", "1b", 0, 0, 0.5], ["V", "2d", "1/3", "2/3", 0.2743], ["O", "2d", "1/3", "2/3", 0.0485], ["O", "6g", 0.0521, 0.3186, 0.3365]], "relaxed_in": "r²SCAN", "starting_structure": "a calculated one from the Alexandria database"}, "values": {"mean_charges_e": {"Ba": 1.68, "Rh": 1.8, "V": 2.24, "O": -1.0}, "mean_basin_volumes_Å3": {"Ba": 24.0, "Rh": 10.5, "V": 7.8, "O": 15.4}}, "ground_state": {"method": "r²SCAN", "program": "our DFT code", "energy_above_hull_meV_per_atom": 66, "magnetic_order": "antiferromagnetic", "kind_of_order_is_decided_in_this_method": false}, "notes_on_the_results": {"notes": ["The remaining notes are on the crystal's structure and ground state.", "The magnetic order is undecided, since the lowest states are too close to rank with confidence.", "The gap depends on the order: in r²SCAN and on the same k-points, another state, with a net moment of 1.0 μB per formula unit, has a gap that is 0.07 eV narrower.", "Without a U, the gap in r²SCAN of a compound with moments on an open d shell can be several times too narrow.", "The ground state leaves out spin–orbit coupling, which is strong on Rh, and can change or remove the moments, and with them the order and any gap."]}, "run_times": {"this_property": ["Our DFT code, r²SCAN single point with Bader charges (24 atoms, 147 k-points, spin-polarised): 33 s on 16 vCPUs (AMD EPYC)."]}}